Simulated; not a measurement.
{"formula": "Na2SnGeP2", "space_group": "P3m1", "property": "orbital make-up of the electronic states", "method": {"name": "r²SCAN+rVV10, with Löwdin's projections of the states", "program": "our DFT code", "known_error": "In our tests on 61 crystals, our DFT code and VASP agreed within 0.05 eV on a centre and 1 point on a share nine times in ten, but another choice of orbitals often changes a share by 10 to 60% of itself, and typically moves a centre by 0.1 eV, or by 0.3 for an early metal's d and 0.7 for a metal's p."}, "notes": ["Our DFT code projects the states on free atoms' orbitals, made orthogonal by Löwdin's method, and our own script averages over energy, so counts and shares are approximate.", "A shell's centre is the mean energy of the middle 80% of its filled states, over all its element's atoms, and its marks are the means around their 10% and 90% points. Its count includes its share of the bonds, so a formally empty shell has one too.", "Energies are from the valence-band top, and states are counted down to −17 eV. A shell may have gaps between its marks, so its centre is a mean and needn't be a level. Weight in a distant band can pull a mark far out, and the centre too.", "The shares of the highest filled and the lowest empty state are means over any states that are degenerate with them. Those within 0.3 eV can differ, since a flatter band nearby can outweigh that state.", "The rest of the states lies in shells that aren't named, such as most elements' outer s, or in no orbital, as between the atoms. Most metals' empty p shells aren't projected on, so their neighbours' counts and shares take in part of that weight.", "These states are calculated without spin–orbit coupling, which would split Sn 5p."], "caution": "The crystal's structure or ground state is in some doubt; see the notes after the results.", "structure": {"cell": {"a": 3.763, "c": 11.351}, "sites": [["Na", "1a", 0, 0, 0], ["Na", "1b", "1/3", "2/3", 0.4814], ["Sn", "1c", "2/3", "1/3", 0.7081], ["Ge", "1c", "2/3", "1/3", 0.2032], ["P", "1a", 0, 0, 0.3042], ["P", "1b", "1/3", "2/3", 0.8265]], "relaxed_in": "r²SCAN+rVV10", "starting_structure": "a calculated one from the Open Quantum Materials Database"}, "values": {"filled_shells": {"Sn 5s": {"electrons_per_atom": 1.5, "centre_eV": -6.74, "lower_mark_eV": -11.6, "upper_mark_eV": -1.8}, "Sn 5p": {"electrons_per_atom": 2.5, "centre_eV": null, "lower_mark_eV": null, "upper_mark_eV": -1.1}, "Ge 4s": {"electrons_per_atom": 1.6, "centre_eV": -8.04, "lower_mark_eV": -12.3, "upper_mark_eV": -2.3}, "Ge 4p": {"electrons_per_atom": 2.6, "centre_eV": -3.44, "lower_mark_eV": null, "upper_mark_eV": -1.1}, "P 3p": {"electrons_per_atom": 3.8, "centre_eV": -3.02, "lower_mark_eV": -6.9, "upper_mark_eV": -1.0}}, "shares_within_0.3_eV_of_the_valence_band_top_percent": {"P 3p": 53, "Ge 4p": 18, "Sn 5p": 11, "Ge 4s": 5, "Sn 5s": 4, "the rest": 9}, "shares_within_0.3_eV_of_the_conduction_band_bottom_percent": {"Ge 4p": 25, "P 3p": 19, "Sn 5p": 12, "Ge 4s": 6, "Sn 5s": 4, "the rest": 34}, "shares_of_the_highest_filled_state_percent": {"P 3p": 54, "Ge 4p": 17, "Sn 5p": 11, "Ge 4s": 5, "Sn 5s": 5, "the rest": 7}, "shares_of_the_lowest_empty_state_percent": {"Ge 4p": 22, "P 3p": 16, "Sn 5p": 13, "Ge 4s": 6, "Sn 5s": 5, "the rest": 37}}, "ground_state": {"method": "r²SCAN+rVV10", "program": "our DFT code", "energy_above_hull_meV_per_atom": 20, "magnetic_order": "none"}, "notes_on_the_results": {"notes": ["Part of Sn 5p lies far down, among the s bands, which pull its lower mark down to −9.9 eV, and can pull its centre too, which comes out at −3.28 eV, so neither is given as a value.", "Part of Ge 4p lies far down, among the s bands, which pull its lower mark down to −9.8 eV, so that isn't given as a value.", "The remaining notes are on the crystal's structure and ground state.", "At its size, the gap in r²SCAN+rVV10 is typically 20 to 40% too narrow, by our tests, and can be under half the real one."]}, "run_times": {"this_property": ["Our DFT code, r²SCAN+rVV10 single point with density of states (6 atoms, 243 k-points, 1,445-point k-mesh for the density of states): 12 s on 16 vCPUs (Intel Xeon)."]}}